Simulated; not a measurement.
{"formula": "GdSeF", "space_group": "P4/nmm", "property": "Bader charges", "method": {"name": "r²SCAN, with Bader's analysis of the density", "program": "our DFT code", "known_error": "In our tests on over 100 crystals, our DFT code's and VASP's mean charges of an element differed by 0.01 e in the median, and by about 0.3 e at most, in perchlorates, where our DFT code's match a calculation with all the electrons."}, "notes": ["A Bader charge is not an oxidation state: in a salt it's usually smaller, and in an alloy it also counts how the atoms share the space.", "Our own script averages the atoms' charges, and gives any maximum of the density on a bond between two like atoms of a non-metal or metalloid to those atoms.", "The remaining notes are on the crystal's structure and ground state.", "The gap in r²SCAN is typically 20 to 30% too narrow, by our tests.", "r²SCAN can choose the wrong magnetic order, or give one to a crystal that really has none."], "caution": "The crystal's structure or ground state is in some doubt; see the notes after the results.", "values": {"mean_charges_e": {"Gd": 2.04, "Se": -1.19, "F": -0.84}, "mean_basin_volumes_Å3": {"Gd": 15.5, "Se": 27.6, "F": 11.9}}, "structure": {"origin_choice": 2, "cell": {"a": 3.933, "c": 7.102}, "sites": [["Gd", "2c", 0.25, 0.25, 0.2167], ["Se", "2c", 0.25, 0.25, 0.6458], ["F", "2a", 0.75, 0.25, 0]], "relaxed_in": "r²SCAN", "starting_structure": "a calculated one, made by putting other elements into a structure from the Materials Project or the Crystallography Open Database and relaxing it with the learned potential PET-OMat"}, "ground_state": {"method": "r²SCAN", "program": "our DFT code", "energy_above_hull_meV_per_atom": 0, "magnetic_order": "antiferromagnetic"}, "notes_on_the_results": {"notes": ["The remaining notes are on the crystal's structure and ground state.", "Learned potentials relaxed some other structures of this formula and put them higher, and DFT didn't calculate them, so one may still be lower."]}, "run_times": {"this_property": ["Our DFT code, r²SCAN single point with Bader charges (12 atoms, 250 k-points, spin-polarised): 33 s on 16 vCPUs (Intel Xeon)."]}}